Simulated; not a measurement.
{"formula": "Ga4SnSb2Se", "space_group": "I-42m", "property": "orbital make-up of the electronic states", "method": {"name": "r²SCAN+rVV10, with Löwdin's projections of the states", "program": "our DFT code", "known_error": "In our tests on 61 crystals, our DFT code and VASP agreed within 0.05 eV on a centre and 1 point on a share nine times in ten, but another choice of orbitals often changes a share by 10 to 60% of itself, and typically moves a centre by 0.1 eV, or by 0.3 for an early metal's d and 0.7 for a metal's p."}, "notes": ["Our DFT code projects the states on free atoms' orbitals, made orthogonal by Löwdin's method, and our own script averages over energy, so counts and shares are approximate.", "A shell's centre is the mean energy of the middle 80% of its filled states, over all its element's atoms, and its marks are the means around their 10% and 90% points. Its count includes its share of the bonds, so a formally empty shell has one too.", "Energies are from the valence-band top, and states are counted down to −17 eV. A shell may have gaps between its marks, so its centre is a mean and needn't be a level. Weight in a distant band can pull a mark far out, and the centre too.", "The shares of the highest filled and the lowest empty state are means over any states that are degenerate with them. Those within 0.3 eV can differ, since a flatter band nearby can outweigh that state.", "The rest of the states lies in shells that aren't named, such as most elements' outer s, or in no orbital, as between the atoms.", "These states are calculated without spin–orbit coupling, which would split Sb 5p, Se 4p and Sn 5p, and could mix or swap the make-up of the band edges.", "The remaining notes are on the crystal's structure and ground state.", "The ground state's two gaps alone don't show whether spin–orbit coupling has inverted the bands.", "With spin–orbit coupling a gap in r²SCAN+rVV10 is usually too narrow, unless the bands are inverted, so it needn't be nearer the real one than the gap without."], "caution": "The crystal's structure or ground state is in some doubt; see the notes after the results.", "structure": {"cell": {"a": 6.032, "c": 12.081}, "sites": [["Ga", "8i", 0.2473, 0.2473, 0.3778], ["Sn", "2a", 0, 0, 0], ["Sb", "4d", 0, 0.5, 0.25], ["Se", "2b", 0, 0, 0.5]], "relaxed_in": "r²SCAN+rVV10", "starting_structure": "a calculated one from the Alexandria database"}, "values": {"filled_shells": {"Ga 4s": {"electrons_per_atom": 1.2, "centre_eV": -6.72, "lower_mark_eV": -10.5, "upper_mark_eV": -2.9}, "Ga 4p": {"electrons_per_atom": 1.9, "centre_eV": null, "lower_mark_eV": null, "upper_mark_eV": -1.0}, "Sn 5s": {"electrons_per_atom": 1.2, "centre_eV": -7.48, "lower_mark_eV": -9.2, "upper_mark_eV": -4.0}, "Sn 5p": {"electrons_per_atom": 2.7, "centre_eV": -2.51, "lower_mark_eV": -6.8, "upper_mark_eV": -0.6}, "Sb 5s": {"electrons_per_atom": 1.4, "centre_eV": -9.61, "lower_mark_eV": -10.8, "upper_mark_eV": -5.1}, "Sb 5p": {"electrons_per_atom": 3.4, "centre_eV": -2.94, "lower_mark_eV": -6.7, "upper_mark_eV": -0.9}, "Se 4p": {"electrons_per_atom": 4.3, "centre_eV": -4.09, "lower_mark_eV": -6.7, "upper_mark_eV": -1.9}}, "shares_within_0.3_eV_of_the_valence_band_top_percent": {"Sb 5p": 35, "Ga 4p": 26, "Sn 5p": 21, "Se 4p": 14, "Ga 4s": 2, "the rest": 2}, "shares_within_0.3_eV_of_the_conduction_band_bottom_percent": {"Ga 4p": 32, "Ga 4s": 31, "Sn 5s": 8, "Sb 5p": 8, "Sn 5p": 7, "Se 4p": 2, "Sb 5s": 1, "the rest": 13}, "shares_of_the_highest_filled_state_percent": {"Ga 4p": 27, "Sb 5p": 27, "Sn 5p": 26, "Se 4p": 17, "the rest": 2}, "shares_of_the_lowest_empty_state_percent": {"Ga 4s": 50, "Ga 4p": 14, "Sb 5s": 12, "Sn 5s": 12, "the rest": 12}}, "ground_state": {"method": "r²SCAN+rVV10", "program": "our DFT code", "energy_above_hull_meV_per_atom": 47, "magnetic_order": "none"}, "notes_on_the_results": {"notes": ["Part of Ga 4p lies far down, among the s bands, which pull its lower mark down to −10.4 eV, and can pull its centre too, which comes out at −3.78 eV, so neither is given as a value.", "The remaining notes are on the crystal's structure and ground state.", "In r²SCAN+rVV10, a gap as narrow as this crystal's is often half the real one, or less."]}, "run_times": {"this_property": ["Our DFT code, r²SCAN+rVV10 single point with density of states (8 atoms, 6×6×6 k-mesh, 11×11×11 k-mesh for the density of states): 30 s on 16 vCPUs (AMD EPYC)."]}}